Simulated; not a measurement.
{"formula": "Fe3Co", "space_group": "P4/nmm", "property": "Bader charges", "method": {"name": "r²SCAN, with Bader's analysis of the density", "program": "our DFT code", "known_error": "In our tests on over 100 crystals, our DFT code's and VASP's mean charges of an element differed by 0.01 e in the median, and by about 0.3 e at most, in perchlorates, where our DFT code's match a calculation with all the electrons."}, "notes": ["Sites are numbered by element in the order of the structure's list, and are given only where an element's atoms differ by 0.05 e or more.", "A Bader charge is not an oxidation state: in a salt it's usually smaller, and in an alloy it also counts how the atoms share the space.", "Our own script averages the atoms' charges, and gives any maximum of the density on a bond between two like atoms of a non-metal or metalloid to those atoms.", "Electrons between the atoms, as in an electride, count as an atom's unless the density has a maximum there.", "The remaining notes are on the crystal's structure and ground state.", "r²SCAN puts the magnetic metals Cr, Fe and Co too low in energy beside many of their compounds, so one that has been made can seem unstable, most of all where that element is among its competing phases.", "r²SCAN can give a metal moments that are too large, or that the real one lacks, and can choose the wrong order."], "caution": "The crystal's structure or ground state is in some doubt; see the notes after the results.", "structure": {"origin_choice": 2, "cell": {"a": 2.839, "c": 11.459}, "sites": [["Fe", "2c", 0.25, 0.25, 0.0632], ["Fe", "2c", 0.25, 0.25, 0.3173], ["Fe", "2c", 0.25, 0.25, 0.8112], ["Co", "2c", 0.25, 0.25, 0.5605]], "relaxed_in": "r²SCAN", "starting_structure": "a calculated one from the Alexandria database"}, "values": {"mean_charges_e": {"Fe": 0.04, "Co": -0.13}, "charges_of_unlike_sites_e": {"Fe1": 0.0, "Fe2": 0.13, "Fe3": 0.0}, "mean_basin_volumes_Å3": {"Fe": 11.5, "Co": 11.6}}, "ground_state": {"method": "r²SCAN", "program": "our DFT code", "energy_above_hull_meV_per_atom": 55, "magnetic_order": "ferromagnetic"}, "notes_on_the_results": {"notes": ["The remaining notes are on the crystal's structure and ground state.", "Another structure of this formula, one from the Materials Project in space group P4/mmm, lies 50 meV per atom below the crystal."]}, "run_times": {"this_property": ["Our DFT code, r²SCAN single point with Bader charges (8 atoms, 864 k-points, spin-polarised): 97 s on 4 vCPUs (AMD EPYC)."]}}